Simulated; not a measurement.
{"fragment": "Ir(C2H4)2(acac)", "formula": "IrC9H15O2", "covered_by": "NH*, 14 in the cell, or 7.7 a nm²", "abbreviations": {"acac": "acetylacetonate, C5H7O2"}, "face": "Ir(211)", "about": "Part of a network of reactions for the thermal atomic layer deposition of Ir on itself. The slab was cut from the crystal at rev-vdW-DF2's lattice (a = 3.859 Å), and is 8.5 Å thick, with its lowest 50% of atoms held. It has (111) terraces three atoms wide, between (100) steps. In rev-vdW-DF2's tests of this slab with Cl, CO and an adatom, a finer k-mesh than the energies' moved an energy of adsorption by up to 0.008 eV (0.4%), a wider cell (where the site was the same) by 0.009 eV (0.5%), and more held layers by 0.02 eV (1.2%), where the percentages are of those energies' mean size.", "method": "Plane-wave PAW DFT in our DFT code. rev-vdW-DF2 made the structures and vibrations, from starts that learned potentials proposed, and r²SCAN+rVV10, optB88-vdW and RPBE are single points on those structures. optB88-vdW is close kin to rev-vdW-DF2, so their agreement shows little. RPBE has no dispersion, so it binds large fragments too weakly, to the slab and to each other. A star marks what is adsorbed. Energies are electronic, with no zero-point energy unless they say so. PET-MAD ran with D3 dispersion. The slab is Ir120, with its lowest 60 atoms held, in a cell of 1.82 nm² by 27.5 Å, with a dipole correction. Its k-mesh is 2×2 shifted for structures and 2×2 shifted for energies, which are extrapolated from a Gaussian smearing of 0.2 eV. Each energy had a search for lower electronic states. rev-vdW-DF2's also tested for a magnet, and the other methods have spin only where it found one. In a bond or a structure the slab's atoms are marked (s) and the layer's (l), and z is from the slab's highest atom under the layer alone. Atoms count as bonded within 1.22 times the sum of their covalent radii plus 0.1 Å, and hollows of different stacking aren't told apart. Wavenumbers are with the slab held still, so by the reduced mass the stretch of a bond to one of its atoms is too low, by up to about half where that atom is much the lighter. The layer is held still too, so the stretch of a heavy atom's bond to one of its light atoms can be several times too low. The layer's copies are spectators, and whatever the equation names is added to them. Every structure has that same count, which stay whole on the slab but are arranged anew, and its energy is taken against the layer alone, as its own search arranged it, which needn't be the lowest way. What is added can squeeze the spectators into the rest of a small cell, which can cost more than on a wide face at this coverage. Only a metal atom that is added, bare or in a complex, may bond to spectators, and not if one of its ligands is their like. Any other bond to one counts as another species, and so as another step. Whether such a layer would form, or last at a process's temperature, isn't tested here.", "the_layer_alone_in_rev-vdW-DF2": {"copies_by_their_bonds": {"N to 2 Ir": 7, "N to 3 Ir": 7}}, "known_errors": ["Against 9 binding energies of H, O and small molecules on Ru, Rh and Ir, derived from measurements, the mean absolute error was 0.33 eV (29% of the mean size) in rev-vdW-DF2, 0.49 (43%) in r²SCAN+rVV10, 0.33 (29%) in optB88-vdW and 0.29 (25%) in RPBE. In rev-vdW-DF2, all of them were too strong. RPBE's error is mostly that of NH₃ and two alkanes, which it binds too weakly or not at all. In rev-vdW-DF2, 7 differences between them of over 0.2 eV (0.61 on average) were 25% off, and 100% had the right sign. So rev-vdW-DF2 missed our pass mark (0.2 eV and 25%, with differences under 50% off and 85% right in sign). Trends between faces are barely tested. No measured case had a halogen, a precursor or a large ligand, or was on Mo or a compound.", "In all 26 whole reactions that were checked against tabulated enthalpies (of metal halides, carbonyls and RuO₄), all four methods put the way from the gaseous precursor to the film too far uphill, by a mean 1.6 to 1.9 eV a molecule (47% to 57% of the mean size). Their spread doesn't show this error, and how it's shared among the steps is unknown.", "That check is of clean faces. Among spectators only two values were checked, water's binding among O on Ru and CO's barrier to burning among O on Rh (with 0.44 of a layer, against the measured 0.5), and the mean absolute error was 0.18 eV (20% of the mean size) in rev-vdW-DF2, 0.33 (37%) in r²SCAN+rVV10, 0.18 (21%) in optB88-vdW and 0.27 (30%) in RPBE. These are too few for a pass.", "A lower arrangement may exist. A fragment that is no step's reactant has seldom had such a start.", "Of 161 random states and tops on covered faces, a search twice as long from another seed found one lower by over 0.1 eV for 29 (18%), by 1.12 eV at most, and only a higher one for 25. It found one for 1 of the 2 that had none.", "In 14 random cases with no spin in the narrower cells, VASP's r²SCAN+rVV10 gave the saddles' heights over their two ends within 0.008 eV of this program's on average (1.0% of their mean size), and 0.04 eV at worst."], "search": "The learned potential PET-MAD relaxed 56 starts, and then 88 changes to the lowest. The starts brought the free molecule down onto the layer or into a hole in it, or took its poses from the clean face, so a lower form may lie behind a barrier. Some were set aside, as two spectators came within bonding distance (6 starts). Another learned potential relaxed the lowest again. DFT relaxed 4 of the proposed structures.", "reaction": "Ir(C2H4)2(acac)(g) → Ir(C2H4)2(acac)*", "its_energy_eV": {"covered": {"rev-vdW-DF2": -1.46, "r²SCAN+rVV10": -1.77, "optB88-vdW": -1.68, "RPBE": 0.49, "range": "2.26 eV, 167% of their mean size (0.31 eV without RPBE)", "signs": "differ, but only by RPBE's"}, "clean": {"rev-vdW-DF2": -3.2, "r²SCAN+rVV10": -3.92, "optB88-vdW": -3.1, "RPBE": -0.46}}, "rise_from_the_clean_face_eV": {"rev-vdW-DF2": 1.74, "r²SCAN+rVV10": 2.15, "optB88-vdW": 1.42, "RPBE": 0.94, "range": "1.21 eV, 77% of their mean size (0.73 eV without RPBE)", "signs": "agree"}, "entrance": "PET-MAD pressed the molecule through the layer onto the slab and lifted it off in several ways, and DFT relaxed only the highest point of the lowest one or two, with the height of its centre held and springs that keep its bonds from stretching far, which can raise it. A point whose layer then moved by over 0.8 Å is passed over, so the easiest way in may be lower. It lay 4.1 Å from the slab, and at -0.35 eV against the free molecule in rev-vdW-DF2. So no clear barrier over the gas was seen, but the potential may hide one further in. The layer moved by up to 0.5 Å in that relaxation, so a point further in may lie higher.", "in_rev-vdW-DF2": {"bonded": "no bond to the slab; Ir to a spectator's N", "bonded_on_the_clean_face": "Ir to 2 Ir; C to 1 Ir (×3); H to 1 Ir; O to 1 Ir (×2)", "bonds_to_the_slab_Å": "none, and the nearest contact is 2.70 Å", "own_bonds_Å": {"Ir1–C2": 2.09, "Ir1–C5": 2.13, "C2–C5": 1.42, "Ir1–C8": 2.12, "Ir1–C11": 2.11, "C8–C11": 1.43, "C14–C18": 1.51, "Ir1–O19": 2.3, "C18–O19": 1.27, "C18–C20": 1.42, "C20–C22": 1.4, "C22–C23": 1.5, "Ir1–O27": 2.09, "C22–O27": 1.29}, "bader_charge_e": -0.03, "bader_charges_e": {"Ir1": 0.87, "C2": -0.09, "C5": -0.09, "C8": -0.09, "C11": -0.12, "C14": 0.01, "C18": 0.8, "O19": -1.11, "C20": -0.09, "C22": 0.72, "C23": 0.0, "O27": -1.12}, "work_function_eV": {"the_layer_alone": 3.64, "with_it": 3.69}, "wavenumbers_cm-1": "36 40 50 58 73 80 82 104 130 132 137 147 168 170 178 216 221 248 280 309 405 414 444 460 531 539 553 559 638 655 767 770 782 804 811 912 919 925 928 950 977 995 1001 1006 1011 1015 1034 1161 1173 1179 1181 1203 1246 1338 1341 1390 1412 1415 1419 1420 1425 1441 1463 1475 1494 1545 2915 2953 2983 2984 2990 2990 2991 3010 3037 3043 3053 3056 3074 3078 3104", "to_the_nearest_spectators_Å": ["Ir1–N(l) 2.15", "O27–H(l) 1.69", "H3–H(l) 2.22"], "structure_Å": "Ir1 0.00 0.00 2.96; C2 -0.65 -1.85 3.69; H3 -1.70 -2.01 3.41; H4 -0.45 -1.96 4.76; C5 0.38 -2.08 2.74; H6 1.37 -2.38 3.09; H7 0.14 -2.46 1.74; C8 2.10 0.09 3.22; H9 2.46 1.02 2.76; H10 2.68 -0.79 2.92; C11 1.45 0.15 4.49; H12 1.50 -0.72 5.16; H13 1.38 1.11 5.02; C14 -2.92 2.11 5.76; H15 -2.98 3.14 6.12; H16 -2.67 1.44 6.60; H17 -3.90 1.79 5.37; C18 -1.88 1.93 4.67; O19 -1.80 0.77 4.16; C20 -1.10 3.05 4.29; H21 -1.30 3.99 4.80; C22 -0.11 3.07 3.30; C23 0.53 4.37 2.88; H24 0.28 5.19 3.57; H25 0.17 4.63 1.87; H26 1.62 4.25 2.81; O27 0.31 2.04 2.65; N(l) -1.60 -0.08 1.52; H(l) 0.75 2.12 1.02; H(l) -2.88 -2.96 1.79"}, "notes": ["Ir(C2H4)2(acac)* is bound differently on the clean face (Ir to 2 Ir; C to 1 Ir (×3); H to 1 Ir; O to 1 Ir (×2)), so the two faces' values are of unlike states."], "doubts": ["Some of these results are doubtful; see the notes after them."], "notes_on_the_results": {"doubts": ["On PET-MAD 16 of 112 starts of Ir(C2H4)2(acac)* on the clean face broke up, so it may split as it lands. Its state is only the lowest that stayed whole."]}, "run_times": ["a search for a fragment's layers with the learned potential PET-MAD (200 atoms): 4,865 s on 16 vCPUs (AMD EPYC).", "anneals by molecular dynamics, and relaxations with a learned potential, and not DFT (148 atoms): 34 s on one shared H100.", "relaxations with a learned potential, and not DFT, 2 runs (148 to 175 atoms): 1 to 3 s each on one shared H100.", "rev-vdW-DF2 relaxation of a slab in our DFT code, 8 runs (148 to 175 atoms): 391 to 3,792 s each on 16 vCPUs (AMD EPYC, Intel Xeon).", "rev-vdW-DF2 single point on a slab in our DFT code, with a search for lower electronic states, 7 runs (148 to 175 atoms): 125 to 940 s each on 16 vCPUs (AMD EPYC, Intel Xeon).", "a search for a fragment's poses with the learned potential PET-MAD (147 atoms): 2,318 s on 16 vCPUs (AMD EPYC).", "a search for a fragment's poses among spectators with the learned potential PET-MAD (175 atoms): 2,893 s on 16 vCPUs (AMD EPYC).", "r²SCAN+rVV10 single point on a slab in our DFT code, with a search for lower electronic states, 4 runs (148 to 175 atoms): 312 to 366 s each on 16 vCPUs (AMD EPYC).", "optB88-vdW single point on a slab in our DFT code, with a search for lower electronic states, 4 runs (148 to 175 atoms): 103 to 312 s each on 16 vCPUs (AMD EPYC, Intel Xeon).", "RPBE single point on a slab in our DFT code, with a search for lower electronic states, 4 runs (148 to 175 atoms): 74 to 159 s each on 16 vCPUs (AMD EPYC, Intel Xeon).", "rev-vdW-DF2 force constants of an adsorbate by finite differences in our DFT code, 5 runs (175 atoms): 1,796 to 4,806 s each on 16 vCPUs (AMD EPYC, Intel Xeon).", "rev-vdW-DF2 relaxation with a molecule's height held in our DFT code, with the learned potential PET-MAD choosing the steps, 2 runs (175 atoms): 1,120 to 1,305 s each on 16 vCPUs (AMD EPYC, Intel Xeon)."]}